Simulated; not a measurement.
{"formula": "CaBi6V4O20", "space_group": "P-1", "property": "point defect", "of": {"defect": "La on Ca's site"}, "method": {"name": "HSE06 supercell at one k-point, with the atoms held where r²SCAN left them after a search in PBEsol, and corrected for its size", "program": "VASP 6.6.1, with our DFT code for the band gap and the permittivities, and pydefect 0.10.1 for the correction"}, "notes": ["Charges from +1 to −1 were calculated, in a supercell of 93 atoms whose images lie 10.5 Å apart. There, at one mean-value k-point, away from Γ, VASP relaxed ten defect structures with PBEsol, and then, with r²SCAN, the best at each charge that the defect held. A relaxation stops, often at its first step in the second functional, once it is predicted to gain under 4 meV more in the first or 8 meV in the second, and that gain is counted. One that runs out of steps may have up to 50 meV left. The size correction (after Kumagai and Oba) uses a static permittivity of 23 to 79 by axis.", "Only the nearest neighbours are listed, so longer bonds may be left out.", "In such a compound of Bi and V, HSE06's gap may be too wide as well as too narrow, and the levels' depths err with it.", "The remaining notes are on the crystal's structure and ground state.", "With spin–orbit coupling a gap in r²SCAN is usually too narrow, so it needn't be nearer the real one than the gap without."], "caution": "Some of these results are doubtful; see the notes after them.", "structure": {"cell": {"a": 7.069, "b": 7.882, "c": 9.441, "alpha": 106.35, "beta": 94.35, "gamma": 112.91}, "sites": [["Ca", "1a", 0, 0, 0], ["Bi", "2i", 0.1975, 0.7113, 0.6714], ["Bi", "2i", 0.3491, 0.1334, 0.5214], ["Bi", "2i", 0.4205, 0.7896, 0.0699], ["V", "2i", 0.0553, 0.2704, 0.7635], ["V", "2i", 0.3363, 0.3845, 0.2543], ["O", "2i", 0.0611, 0.8052, 0.4214], ["O", "2i", 0.0961, 0.2243, 0.2652], ["O", "2i", 0.1181, 0.8355, 0.1341], ["O", "2i", 0.1653, 0.5232, 0.8351], ["O", "2i", 0.2462, 0.1882, 0.7595], ["O", "2i", 0.3366, 0.9094, 0.8939], ["O", "2i", 0.3449, 0.2925, 0.0697], ["O", "2i", 0.3565, 0.6188, 0.3082], ["O", "2i", 0.4488, 0.9651, 0.6286], ["O", "2i", 0.4675, 0.6226, 0.6332]], "relaxed_in": "r²SCAN", "starting_structure": "a calculated one from the Materials Cloud three-dimensional crystals database, as copied in the data set Massive Atomic Diversity"}, "values": {"host_band_gap_eV": 3.98, "stable_charges": null, "transition_levels": [{"charges": "+1/0", "above_valence_band_eV": null, "below_conduction_band_eV": null}]}, "ground_state": {"method": "r²SCAN", "program": "our DFT code", "energy_above_hull_meV_per_atom": 0, "magnetic_order": "none"}, "notes_on_the_results": {"notes": ["VASP then ran HSE06 on two of the defect's structures and on the perfect cell, with the atoms held. Those are the states that were stable in r²SCAN or might become so, with any other spin that lay lowest in PBEsol but that neither of the two could hold, and the hybrid hasn't tested any other charge. The valence-band top is the perfect cell's highest level, moved by r²SCAN's step from its k-point to the true top, and the gap of 4.0 eV is HSE06's by our DFT code. These values leave out spin–orbit coupling, which narrows the ground state's gap by 0.16 eV.", "The study in r²SCAN has these doubts. An electron traps itself beside it by 0.74 eV, and in the perfect crystal by 0.64 eV, so the defect hardly binds it, and the energy and levels at a charge of 0 aren't counted. The hybrid ran only on its structures, so a level beside a charge of 0 isn't settled here either.", "As the Fermi level rises through the gap, the defect's charge seems to go from +1 to 0. (+1/0) isn't settled, and came out 3.06 eV above the valence-band top and 0.92 eV below the conduction-band bottom. No negative state was found to be stable in the gap (but no starting structure put a second electron into the first one's distortion).", "Counting from the valence-band top, the study from r²SCAN's energies, in the same gap, has (+1/0) at 3.24 eV. That study's energy at a charge of 0 isn't plain r²SCAN's, whose self-interaction tends to spread a carrier. The trapped electron's energy is taken from its orbital, as calculated in the same structure without that carrier. Not all of that study's levels are settled.", "At a charge of +1, it has 8 O at 2.43 to 2.81 Å, where Ca had 8 O at 2.36 to 2.91 Å. At a charge of 0, with one unpaired electron and 92% of the atoms' spin on one V, it has 8 O at 2.43 to 2.84 Å, where Ca had 8 O at 2.36 to 2.91 Å.", "At a charge of 0, HSE06 leaves a force of 0.8 eV/Å, net of any in the perfect cell, on an atom, so that state might gain up to some tenths of an eV by relaxing. With self-interaction taken out, the study in r²SCAN traps an electron 0.74 eV from the conduction-band bottom, at a charge of 0. Methods can differ by half an eV or more on such a carrier, even on one structure.", "Where La has a partly filled d or f shell, its levels are less sure, since its structures and spins come from semilocal functionals, and a hybrid too can misplace such a shell. At a charge of −1 the extra electrons spread widely from each of the search's usual starting structures that settled in PBEsol, whose conduction band lies too low. So four distorted starting structures were relaxed again at a k-point where that band lies 0.06 eV higher. None gave a settled structure with those electrons localised in the gap. A DX centre isn't ruled out.", "The remaining notes are on the crystal's structure and ground state.", "The ground state's band edges weren't searched for again with spin–orbit coupling, so its gap with that may be too wide.", "Without spin–orbit coupling, a wide gap in r²SCAN of an oxide of Bi is typically within about 10% of the measured edge of absorption."], "on_the_method": {"known_error": "Twenty donors' levels were 0.13 eV from measured ones on average, but the eight deeper than 0.1 eV were 0.3 off and the worst 1.2."}}, "run_times": {"this_property": ["Our DFT code, r²SCAN single point (31 atoms, 24 k-points): 11 s on 16 vCPUs (AMD EPYC).", "Our DFT code, HSE06 single point with band energies (31 atoms, 18 k-points, bands at 4 k-points): 3.7 min on 16 vCPUs (AMD EPYC).", "Our DFT code, r²SCAN single point with band energies (31 atoms, 48 k-points, bands at 4 k-points): 14 s on 16 vCPUs (AMD EPYC).", "Our DFT code, r²SCAN DFPT Γ-point phonons, permittivity and Born charges with their ground state (31 atoms, 24 k-points, further k-points of its own for the field's response): 2.0 min on 16 vCPUs (AMD EPYC).", "Our DFT code, r²SCAN DFPT Γ-point phonons with their ground state (31 atoms, 100 k-points): 6.3 min on 16 vCPUs (AMD EPYC).", "pydefect, finite-size charge corrections, 14 runs: 2 to 4 s each on 4 vCPUs, summing to 38 s.", "Its runs, timed or not, include those on the perfect crystal, and the semilocal search for the defect's structures."]}}